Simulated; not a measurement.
{"material": "amorphous SiO₂/largely crystalline HfO₂ with an oxide layer of 75% Eu and 25% Pr", "family": "dipole layers between amorphous silica and largely crystalline hafnia", "design": {"dopant": "Eu", "codopant": "Pr", "share": 25}, "added_cations_1e14_per_cm2": {"Eu": 5.44, "Pr": 1.81}, "method": "Learned potentials made this structure. NEP89 quenched the two films, and PET-MAD relaxed them, and then, with every mass set to 25 u, melted the middle of the stack at 5000 K, held it at 3200 K for 4.5 ps, cooled it to 1400 K in 9 ps and then to 100 K, and relaxed it. r²SCAN in VASP at 420 eV (PAW, Γ point, dipole correction) then relaxed it for up to 12 steps, towards 0.12 eV/Å. Atoms tagged 0 stayed where the potentials put them, and those tagged 2 moved as one body. A threshold shift is the vacuum step of a blank, which is the same stack with a layer of HfO₂, less this stack's. The learned potential is poor for open 4f shells, so it melted Y in place of Eu, and only the DFT relaxation tells the two apart. There Eu is trivalent, with its 4f electrons held in the core, so their levels are left out of the gap. The learned potential is poor for open 4f shells, so it melted La in place of Pr, and only the DFT relaxation tells the two apart. There Pr is trivalent, with its 4f electrons held in the core, so their levels are left out of the gap. Our DFT code has no PAW file of Eu, Gd or Yb with 4f in the core, so VASP calculated these cells. The undoped ones are our DFT code's.", "check_against_measurements": "This method missed its check: for six elements, differences between mean shifts were 0.32 V off, where 0.25 was allowed and predicting no change gives 0.44. That supports a large change's direction, and not its size. The other quantities are unchecked. No measured shift was compared for Eu. No measured shift was compared for Pr.", "limits": "There is no silicon channel, gate metal or fixed charge, and the layer was put at the interface by hand. The potentials have no explicit long-range electrostatics. PET-MAD's energies favour large dipoles more than r²SCAN's do, so it probably exaggerates differences between layers. The slab's free faces can set its gap. The melt's height is fixed by an assumed volume for each oxide, which the added thickness mostly repeats.", "note": "This is one small glass. Its step scatters from glass to glass by 0.6 to 1.2 V, depending on the layer, so only the mean of many is a prediction. A state's shares are of its weight inside VASP's PAW spheres, and another division would give other shares.", "caution": "Some of these results are doubtful; see the notes after them.", "zero_of_the_shifts": "The blank only adds HfO₂ to HfO₂, which should shift nothing, yet its vacuum step lies 0.26 ± 0.05 V from that of the stack with no layer, for an unknown cause. So the zero of these shifts is unsure by about that much, and those from the blank were mostly more negative than the measured ones.", "threshold_shift_of_all_cells_V": {"mean": -0.383, "standard_error": 0.066, "cells": 128, "mean_from_the_stack_with_no_layer": -0.118}, "r2SCAN": {"vacuum_step_hafnia_less_silica_eV": -0.686, "slab_gap_eV": 3.447, "highest_filled_state_shares": {"O": 0.93, "Si": 0.01, "Hf": 0.0, "Eu": 0.06, "Pr": 0.0}, "lowest_empty_state_shares": {"O": 0.21, "Si": 0.05, "Hf": 0.47, "Eu": 0.24, "Pr": 0.03}, "threshold_shift_V": -1.22, "largest_force_left_eV_per_angstrom": 0.213, "dopants": {"Eu": {"effective_coordination_number": 5.44, "oxygen_bond_angstrom": 2.324, "share_of_its_oxygens_on_Si": 0.4, "share_of_its_oxygens_on_Hf": 0.64}, "Pr": {"effective_coordination_number": 5.99, "oxygen_bond_angstrom": 2.471, "share_of_its_oxygens_on_Si": 0.55, "share_of_its_oxygens_on_Hf": 0.55}}, "Si_O_Si_bridges": 43, "oxygens_on_one_Si": 11, "O_O_bonds": 0}, "structure_from_the_learned_potentials": {"cell_angstrom": [10.5, 10.5, 29.0], "elements": "O O O O O Si O Si O O O O Si O Si O Si O Si O O O O Si O Si Si Si O Si O O O Si O Si Si O Si Si O O Si O O Si O Si O O O O O O O Si Si O O O O Si O O O O O O Si O O Si O Hf O O O O Hf Hf O O Hf O O Hf O O Hf O Hf O O O O O Hf O Hf O O O O O O O Hf O O O Hf Hf Hf O O Hf O Hf Hf O O O Hf Hf Hf O O O O O O Hf Hf Hf O O Hf O O O O O O Hf O O O Eu Eu O O O O O Pr Eu Eu Eu O O Eu Pr O O", "tags": "00010111010101100110000000010110111000000010110111001100010111111011110112222121121122112121222212112222122121122112121222111122211211121111121211111111111111111111", "positions_angstrom": [[1.98, 3.914, 7.849], [7.871, 2.614, 7.967], [5.545, 5.747, 6.471], [4.777, 7.852, 10.135], [4.013, 0.08, 5.891], [4.006, 7.764, 11.586], [3.231, 5.269, 10.178], [9.285, 7.028, 12.025], [9.98, 6.447, 5.089], [8.747, 2.295, 13.468], [4.756, 4.007, 8.238], [6.233, 1.857, 12.435], [0.583, 4.335, 8.578], [6.882, 9.316, 10.249], [7.724, 9.483, 11.636], [0.914, 9.46, 8.828], [7.845, 2.907, 6.352], [8.827, 6.687, 13.551], [1.822, 0.192, 9.357], [8.814, 4.104, 5.831], [8.344, 1.584, 5.516], [6.611, 7.559, 8.148], [1.002, 4.284, 5.435], [5.262, 9.753, 6.507], [1.362, 9.98, 6.315], [8.335, 0.04, 6.039], [10.143, 5.045, 5.93], [3.47, 10.424, 13.111], [5.351, 8.254, 5.883], [7.641, 9.21, 14.555], [1.951, 9.91, 13.454], [2.798, 0.661, 8.142], [7.874, 6.486, 11.283], [7.803, 2.207, 12.097], [3.661, 1.484, 12.667], [9.176, 7.733, 5.728], [5.084, 4.227, 6.669], [10.095, 8.07, 7.024], [2.203, 3.553, 6.261], [0.196, 9.522, 7.38], [6.27, 3.27, 6.101], [4.989, 9.603, 8.094], [4.783, 2.624, 12.278], [9.394, 0.018, 7.294], [8.417, 2.27, 10.563], [4.497, 4.398, 9.82], [2.123, 1.965, 5.956], [1.762, 5.794, 11.104], [8.271, 0.453, 11.991], [5.872, 5.21, 10.246], [6.756, 10.362, 6.378], [8.835, 9.25, 5.11], [2.477, 7.327, 11.319], [9.14, 8.647, 11.681], [10.26, 2.956, 8.751], [2.582, 0.539, 6.543], [6.294, 7.138, 6.601], [6.987, 9.034, 13.071], [7.734, 7.048, 5.92], [2.003, 4.888, 12.44], [8.367, 4.62, 9.511], [7.392, 5.049, 10.704], [7.461, 4.059, 12.029], [0.218, 6.537, 11.685], [4.094, 9.346, 12.083], [10.331, 5.324, 7.532], [4.555, 3.02, 10.719], [0.81, 5.074, 9.944], [8.726, 3.066, 9.227], [4.826, 3.917, 13.278], [3.7, 4.014, 5.853], [5.823, 8.597, 9.175], [6.77, 8.496, 18.101], [1.799, 7.265, 22.383], [5.297, 0.582, 23.911], [0.049, 0.896, 22.085], [5.296, 3.389, 23.849], [4.655, 6.8, 12.751], [8.8, 2.015, 22.378], [3.731, 1.075, 19.336], [1.491, 6.604, 15.408], [1.797, 0.582, 23.906], [1.849, 5.744, 17.149], [3.736, 6.021, 18.071], [5.3, 8.642, 23.857], [5.3, 7.266, 22.388], [9.586, 7.429, 17.351], [8.226, 2.6, 17.587], [3.55, 9.931, 23.482], [1.754, 7.407, 20.302], [0.051, 9.933, 23.481], [7.001, 10.403, 15.54], [3.548, 0.897, 22.091], [8.799, 5.83, 23.908], [5.294, 5.829, 23.911], [7.053, 8.674, 21.906], [1.918, 2.247, 16.806], [0.049, 6.149, 22.089], [7.116, 2.026, 19.283], [5.453, 7.278, 20.184], [1.797, 5.829, 23.904], [3.548, 6.149, 22.088], [1.795, 3.389, 23.844], [7.048, 6.15, 22.096], [5.402, 1.457, 20.364], [3.542, 3.419, 21.894], [0.046, 4.678, 23.473], [0.482, 2.026, 18.27], [0.048, 8.669, 21.903], [1.945, 7.79, 17.837], [9.839, 3.743, 18.39], [3.545, 4.679, 23.475], [5.298, 2.015, 22.382], [8.616, 4.678, 19.547], [3.132, 0.593, 17.201], [7.05, 9.932, 23.487], [2.724, 4.077, 16.153], [1.798, 2.014, 22.375], [6.32, 9.316, 19.81], [1.802, 8.64, 23.852], [8.798, 3.391, 23.847], [0.044, 3.42, 21.89], [5.12, 0.418, 16.288], [10.432, 7.392, 19.254], [10.491, 0.689, 19.837], [9.026, 2.088, 20.165], [7.047, 3.423, 21.896], [7.049, 0.9, 22.097], [8.8, 8.641, 23.86], [7.949, 10.45, 19.386], [4.265, 9.526, 19.395], [7.047, 4.68, 23.48], [6.95, 5.592, 19.751], [3.421, 7.669, 19.319], [8.655, 7.236, 20.18], [8.804, 0.583, 23.908], [5.748, 7.274, 16.63], [1.89, 1.059, 20.226], [10.387, 9.508, 18.81], [10.495, 4.341, 16.579], [1.046, 1.098, 15.477], [3.558, 8.673, 21.901], [3.392, 2.781, 18.351], [8.8, 7.268, 22.388], [4.441, 8.753, 16.63], [7.28, 7.831, 15.415], [5.556, 2.371, 15.967], [7.686, 2.66, 15.409], [9.462, 6.11, 15.513], [5.842, 0.759, 18.139], [0.597, 5.468, 18.758], [4.12, 10.36, 14.611], [6.075, 3.798, 19.237], [6.49, 5.875, 17.85], [2.172, 9.226, 15.852], [4.882, 4.152, 17.322], [3.213, 5.316, 14.007], [6.541, 5.662, 13.548], [9.228, 9.526, 14.763], [5.04, 5.842, 15.434], [8.592, 9.385, 17.387], [10.477, 0.47, 13.146], [7.732, 4.745, 15.193], [1.568, 0.725, 10.766]]}, "structure_after_r2SCAN": {"cell_angstrom": [10.5, 10.5, 29.0], "elements": "O O O O O Si O Si O O O O Si O Si O Si O Si O O O O Si O Si Si Si O Si O O O Si O Si Si O Si Si O O Si O O Si O Si O O O O O O O Si Si O O O O Si O O O O O O Si O O Si O Hf O O O O Hf Hf O O Hf O O Hf O O Hf O Hf O O O O O Hf O Hf O O O O O O O Hf O O O Hf Hf Hf O O Hf O Hf Hf O O O Hf Hf Hf O O O O O O Hf Hf Hf O O Hf O O O O O O Hf O O O Eu Eu O O O O O Pr Eu Eu Eu O O Eu Pr O O", "tags": "00010111010101100110000000010110111000000010110111001100010111111011110112222121121122112121222212112222122121122112121222111122211211121111121211111111111111111111", "positions_angstrom": [[1.98, 3.914, 7.849], [7.871, 2.614, 7.967], [5.545, 5.747, 6.471], [4.827, 7.882, 10.099], [4.013, 0.08, 5.891], [4.022, 7.869, 11.515], [3.241, 5.245, 10.197], [9.309, 7.186, 11.841], [9.98, 6.447, 5.089], [8.949, 2.454, 13.303], [4.756, 4.007, 8.238], [6.362, 2.038, 12.575], [0.583, 4.335, 8.578], [6.921, 9.467, 10.086], [7.776, 9.642, 11.456], [0.914, 9.46, 8.828], [7.845, 2.907, 6.352], [8.868, 6.887, 13.379], [1.816, 0.201, 9.359], [8.814, 4.104, 5.831], [8.344, 1.584, 5.516], [6.611, 7.559, 8.148], [1.002, 4.284, 5.435], [5.262, 9.753, 6.507], [1.362, 9.98, 6.315], [8.335, 0.04, 6.039], [10.143, 5.045, 5.93], [3.534, 10.446, 13.083], [5.351, 8.254, 5.883], [7.566, 9.414, 14.3], [2.004, 9.98, 13.403], [2.798, 0.661, 8.142], [7.91, 6.607, 11.114], [7.892, 2.358, 12.037], [3.803, 1.524, 12.745], [9.176, 7.733, 5.728], [5.084, 4.227, 6.669], [10.095, 8.07, 7.024], [2.203, 3.553, 6.261], [0.196, 9.522, 7.38], [6.27, 3.27, 6.101], [4.989, 9.603, 8.094], [4.867, 2.713, 12.317], [9.394, 0.018, 7.294], [8.365, 2.348, 10.486], [4.523, 4.399, 9.823], [2.123, 1.965, 5.956], [1.743, 5.822, 11.057], [8.32, 0.584, 11.911], [5.877, 5.263, 10.218], [6.756, 10.362, 6.378], [8.835, 9.25, 5.11], [2.517, 7.333, 11.294], [9.175, 8.792, 11.469], [10.26, 2.956, 8.751], [2.582, 0.539, 6.543], [6.294, 7.138, 6.601], [6.956, 9.166, 12.81], [7.734, 7.048, 5.92], [1.838, 4.892, 12.382], [8.367, 4.696, 9.392], [7.422, 5.148, 10.603], [7.558, 4.178, 11.932], [0.236, 6.691, 11.488], [4.071, 9.471, 11.915], [10.331, 5.324, 7.532], [4.656, 3.021, 10.728], [0.814, 5.069, 9.925], [8.724, 3.133, 9.177], [4.847, 4.06, 13.209], [3.7, 4.014, 5.853], [5.852, 8.639, 9.136], [6.805, 8.786, 17.75], [1.724, 7.631, 21.99], [5.222, 0.948, 23.518], [-0.026, 1.262, 21.691], [5.221, 3.756, 23.455], [4.68, 6.992, 12.71], [8.725, 2.381, 21.985], [3.544, 1.347, 19.149], [1.467, 6.652, 15.205], [1.722, 0.949, 23.513], [1.878, 5.858, 16.988], [3.671, 6.181, 17.915], [5.226, 9.009, 23.464], [5.225, 7.632, 21.994], [9.571, 7.598, 17.021], [8.202, 2.874, 17.358], [3.475, 10.297, 23.089], [1.758, 7.758, 19.929], [-0.024, 10.299, 23.087], [6.917, 10.614, 15.249], [3.474, 1.263, 21.697], [8.724, 6.196, 23.515], [5.219, 6.195, 23.517], [6.978, 9.04, 21.512], [1.76, 2.562, 16.548], [-0.026, 6.515, 21.695], [7.074, 2.316, 19.003], [5.413, 7.634, 19.804], [1.722, 6.195, 23.511], [3.474, 6.516, 21.695], [1.72, 3.756, 23.45], [6.973, 6.516, 21.702], [5.28, 1.881, 19.972], [3.467, 3.785, 21.5], [-0.029, 5.045, 23.08], [0.352, 2.066, 18.005], [-0.026, 9.036, 21.509], [1.802, 7.886, 17.53], [9.84, 3.866, 18.297], [3.47, 5.045, 23.081], [5.223, 2.381, 21.988], [8.591, 4.969, 19.232], [3.138, 0.828, 16.992], [6.975, 10.298, 23.093], [2.797, 4.278, 15.865], [1.723, 2.38, 21.982], [6.348, 9.635, 19.422], [1.727, 9.007, 23.459], [8.722, 3.757, 23.454], [-0.031, 3.786, 21.497], [5.078, 0.628, 16.175], [10.458, 7.607, 18.918], [10.33, 0.812, 19.537], [8.986, 2.413, 19.842], [6.972, 3.79, 21.502], [6.974, 1.266, 21.704], [8.726, 9.008, 23.467], [8.13, 10.676, 19.201], [4.278, 9.908, 19.154], [6.972, 5.046, 23.086], [6.951, 5.88, 19.487], [3.44, 8.018, 18.875], [8.616, 7.536, 19.826], [8.729, 0.95, 23.514], [5.723, 7.518, 16.439], [1.734, 1.294, 19.97], [10.482, 9.69, 18.41], [10.787, 4.215, 16.47], [1.023, 1.25, 15.262], [3.482, 9.039, 21.508], [3.168, 3.03, 18.104], [8.725, 7.635, 21.995], [4.208, 8.744, 16.829], [7.15, 8.036, 15.109], [5.468, 2.475, 15.78], [7.667, 2.705, 15.164], [9.598, 6.166, 15.287], [6.08, 0.858, 17.901], [0.53, 5.653, 18.507], [4.197, 10.19, 14.57], [6.099, 4.084, 18.956], [6.48, 6.166, 17.609], [2.114, 9.474, 15.767], [4.88, 4.379, 17.05], [3.172, 5.527, 13.862], [6.58, 5.899, 13.44], [9.159, 9.74, 14.525], [5.072, 6.046, 15.287], [8.672, 9.623, 17.017], [10.557, 0.629, 12.969], [7.776, 4.84, 15.031], [1.522, 0.778, 10.752]]}, "notes_on_the_results": {"known_limit": "Where our DFT code holds a lanthanide's 4f shell in the core, it uses pslibrary's PAW files with an added f projector. That projector was set by agreement with VASP, so a repeat in VASP isn't wholly independent. "}, "run_times": ["melt and quench of 2 cells with the learned potential PET-MAD, 64 runs (164 atoms): 2,054 to 5,279 s each on 4 vCPUs (AMD EPYC, Intel Xeon).", "r²SCAN relaxation in VASP, 128 runs (164 atoms): 1,186 to 5,922 s each on 16 vCPUs (AMD EPYC, Intel Xeon).", "HSE06 single point in VASP, 4 runs (164 atoms): 1,214 to 2,394 s each on 16 vCPUs (AMD EPYC)."]}